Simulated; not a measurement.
{"formula": "LiBiBr4", "space_group": "C2/m", "property": "one free layer's structure and bands, and the energy to peel it off the crystal", "method": {"name": "r²SCAN+rVV10, with HSE06 for the gap that is marked so", "program": "dft", "known_error": "In our tests its exfoliation energies lay within the wide scatter of measurements for three crystals and 35% under the one measurement for a fourth, the gaps of 11 monolayers were on average a fifth narrower than tunnelling spectra give on a substrate (which itself narrows them), and the ionisation energies of three dichalcogenides were within 0.15 eV of the usual values on a substrate, so that with the narrow gaps their affinities came out 0.4 to 0.6 eV too large, while wide-gap BN's ionisation energy was 1.5 eV too small. Those tests were all without HSE06."}, "notes": ["X lies along the layer's a, and Y along its b.", "The layer's other figures leave out spin–orbit coupling.", "The shortest contact between the crystal's layers is Br–Br.", "The layer was relaxed with about 14 Å of vacuum between its images, keeping its symmetry, and wasn't tested for distortions or unstable vibrations. Its cell is converged to about 0.3% by its stress, with any steps made between relaxations in fixed cells.", "The space group and the ground state are the bulk crystal's, as are the sizes of the errors in the later notes, though their warnings about the method hold for the layer too.", "The remaining notes are on the crystal's structure and ground state.", "Without spin–orbit coupling, the gap in r²SCAN+rVV10 of a compound of Pb, Bi or Po can be far wider than the real one, as it is in PbTe and Bi₂Te₃.", "With spin–orbit coupling a gap in r²SCAN+rVV10 is usually too narrow, so it needn't be nearer the real one than the gap without."], "caution": "Some of these results are doubtful; see the notes after them.", "structure": {"free_layer": {"layer_group_in_its_standard_setting": "p2/m11", "cell": {"a": 4.056, "b": 6.962, "gamma": 90.0}, "columns": ["element", "x", "y", "height_Å"], "atoms": [["Li", 0.0, 0.0, 0.0], ["Bi", 0.5, 0.5, 0.0], ["Br", 0.0, 0.3283, -1.684], ["Br", 0.5, 0.8433, -1.506], ["Br", 0.5, 0.1567, 1.506], ["Br", 0.0, 0.6717, 1.684]], "relaxed_in": "r²SCAN+rVV10"}, "bulk_crystal": {"cell": {"a": 14.444, "b": 4.063, "c": 6.964, "beta": 118.73}, "sites": [["Li", "2a", 0, 0, 0], ["Bi", "2d", 0, 0.5, 0.5], ["Br", "4i", 0.1321, 0, 0.8047], ["Br", "4i", 0.3809, 0, 0.7241]], "relaxed_in": "r²SCAN+rVV10", "starting_structure": "a calculated one from the Alexandria database"}}, "values": {"exfoliation_energy_meV_per_Å2": 10.9, "exfoliation_energy_meV_per_atom": 52, "exfoliation_energy_from_a_better_stacking_meV_per_Å2": 11.9, "layer_band_gap_eV": 2.89, "layer_gap_is_direct": false, "layer_least_direct_gap_eV": 3.12, "layer_valence_top_at": "X", "layer_conduction_bottom_at": "Γ", "layer_band_gap_hse06_eV": 3.31, "layer_band_gap_with_spin_orbit_eV": 2.17, "layer_ionisation_energy_eV": 7.27, "layer_electron_affinity_eV": 4.38, "layer_magnetic_order": "none", "layer_thickness_between_outermost_nuclei_Å": 3.37, "layer_strain_when_freed_percent": {"least": -0.2, "greatest": 0.0}, "layer_spacing_in_the_crystal_Å": 6.33, "shortest_contact_between_layers_Å": 3.77}, "ground_state": {"method": "r²SCAN+rVV10", "program": "dft", "energy_above_hull_meV_per_atom": 17, "magnetic_order": "none"}, "notes_on_the_results": {"notes": ["By an estimate from runs of rigid layers, the crystal would gain 1.0 meV/Å² by sliding its layers to another stacking.", "Where the edges lie is less sure than the gap, since other valleys may come close.", "In HSE06, by the DFT code, at the same positions and without spin–orbit coupling, the layer's gap is 3.31 eV, indirect by 0.25 eV. The crystal's gap in HSE06 is 3.02 eV.", "In the DFT code's r²SCAN+rVV10, the layer's gap is 2.17 eV with spin–orbit coupling and 2.89 eV without."]}, "run_times": {"this_property": ["r²SCAN+rVV10 single point, 10 runs (6 atoms): from 6 s (16 k-points, cell with vacuum) to 14 s (120 k-points) on 4 vCPUs (Intel Xeon), summing to 1.7 min.", "r²SCAN+rVV10 relaxation in a fixed cell, 4 runs (6 atoms, 24 k-points, cell with vacuum, 4 steps): 12 to 22 s each on 4 vCPUs (Intel Xeon), summing to 68 s.", "r²SCAN+rVV10 single point with band energies, 4 runs (6 atoms, cell with vacuum): from 5 s (18 k-points, bands at 58 k-points) to 15 s (24 k-points, bands at 51 k-points) on 16 vCPUs, summing to 35 s.", "HSE06 single point with band energies, 2 runs (6 atoms): 13 s (48 k-points, bands at 3 k-points) and 15 s (18 k-points, bands at 5 k-points, cell with vacuum) on 16 vCPUs (Intel Xeon).", "r²SCAN+rVV10+SOC single point with band energies, 2 runs (6 atoms, 16 k-points, cell with vacuum): 8 s (bands at 13 k-points) and 13 s (with a search for the band edges over many further k-points) on 16 vCPUs (Intel Xeon).", "Together these used 34 vCPU-minutes."]}}